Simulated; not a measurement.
{"formula": "ZrVTe4", "space_group": "P2/m", "property": "orbital make-up of the electronic states", "method": {"name": "r²SCAN+rVV10, with Löwdin's projections of the states", "program": "our DFT code", "known_error": "In our tests on 61 crystals, our DFT code and VASP agreed within 0.05 eV on a centre and 1 point on a share nine times in ten, but another choice of orbitals often changes a share by 10 to 60% of itself, and typically moves a centre by 0.1 eV, or by 0.3 for an early metal's d and 0.7 for a metal's p."}, "notes": ["Our DFT code projects the states on free atoms' orbitals, made orthogonal by Löwdin's method, and our own script averages over energy, so counts and shares are approximate.", "A shell's centre is the mean energy of the middle 80% of its filled states, over all its element's atoms, and its marks are the means around their 10% and 90% points. Its count includes its share of the bonds, so a formally empty shell has one too.", "Energies are from the Fermi level, and states are counted down to −17 eV. A shell may have gaps between its marks, so its centre is a mean and needn't be a level. Weight in a distant band can pull a mark far out, and the centre too.", "Densities of states are of both spins, and are converged to about 5%, except beside narrow peaks and in dips. Those at the Fermi level are averaged over about 0.1 eV, so beside a steep edge they take in its tail.", "The rest of the states lies in shells that aren't named, such as most elements' outer s, or in no orbital, as between the atoms. Most metals' empty p shells aren't projected on, so their neighbours' counts and shares take in part of that weight.", "These states are calculated without spin–orbit coupling, which would split Te 5p.", "The remaining notes are on the crystal's structure and ground state.", "r²SCAN+rVV10 can give a metal moments that are too large, or that the real one lacks, and can choose the wrong order."], "values": {"filled_shells": {"Zr 4d": {"electrons_per_atom": 2.9, "centre_eV": null, "lower_mark_eV": null, "upper_mark_eV": -0.9}, "V 3d": {"electrons_per_atom": 3.8, "centre_eV": -1.6, "lower_mark_eV": -3.8, "upper_mark_eV": -0.3}, "Te 5s": {"electrons_per_atom": 1.8, "centre_eV": -10.95, "lower_mark_eV": -11.7, "upper_mark_eV": -8.2}, "Te 5p": {"electrons_per_atom": 4.3, "centre_eV": -2.56, "lower_mark_eV": -4.3, "upper_mark_eV": -0.9}}, "states_at_the_fermi_level_per_eV_per_atom": 0.36, "mean_states_per_eV_per_atom_in_ranges_from_the_fermi_level": {"−1.5 to 0 eV": 0.72, "−0.3 to 0 eV": 0.43, "0 to 0.3 eV": 0.39, "0 to 1.5 eV": 0.45}, "shares_at_the_fermi_level_percent": {"Te 5p": 52, "V 3d": 36, "Zr 4d": 9, "Te 5s": 1, "the rest": 2}, "states_at_the_fermi_level_per_eV_per_atom_of_its_element": {"Zr 4d": 0.19, "V 3d": 0.77, "Te 5s": 0.008, "Te 5p": 0.28}}, "structure": {"cell": {"a": 6.677, "b": 3.819, "c": 6.633, "beta": 90.16}, "sites": [["Zr", "1a", 0, 0, 0], ["V", "1e", 0.5, 0.5, 0], ["Te", "2m", 0.3467, 0, 0.7443], ["Te", "2n", 0.1777, 0.5, 0.2694]], "relaxed_in": "r²SCAN+rVV10", "starting_structure": "a calculated one, made by putting other elements into a structure from the Materials Project or the Crystallography Open Database and relaxing it with the learned potential PET-OMat"}, "ground_state": {"method": "r²SCAN+rVV10", "program": "our DFT code", "energy_above_hull_meV_per_atom": 74, "magnetic_order": "ferromagnetic"}, "notes_on_the_results": {"notes": ["Part of Zr 4d lies far down, among the s bands, which pull its lower mark down to −7.5 eV, and can pull its centre too, which comes out at −2.56 eV, so neither is given as a value.", "Within 1.5 eV of the Fermi level the density of states, per eV and atom and averaged over about 0.1 eV, is highest (1.16) at the lower end of that range. Within 1.5 eV of the Fermi level it is lowest (0.26) at +0.95 eV."]}, "run_times": {"this_property": ["Our DFT code, r²SCAN+rVV10 single point with density of states (6 atoms, 324 k-points, 1,700-point k-mesh for the density of states, spin-polarised): 63 s on 16 vCPUs (AMD EPYC)."]}}